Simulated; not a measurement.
{"formula": "SrZnOTe", "space_group": "P6_3mc", "property": "relaxed structure and formation energy", "method": {"name": "r²SCAN", "program": "dft", "known_error": "On compounds other than oxides and halides in our tests, it missed measured formation enthalpies by 0.06 eV per atom and volumes by 1.6% on average. Its competing phases and elements may have used any of our builds. Put on one zero, their energies agreed within 0.13 meV per atom in nine of ten, but about one magnetic run in fifty ended in another state."}, "notes": ["A learned potential took the relaxation's first steps, and DFT finished it. No distortion of lower symmetry was looked for, except any that an order of spins or orbitals brings, so the crystal may be unstable against one.", "The values with spin–orbit coupling rest on a further run, with no atom moved. All the others leave it out.", "The hull is built from a list of measured and predicted phases of these elements, in the same method. Most of those were relaxed by a learned potential and then loosely by DFT, which in a few left the potential's cell as it was.", "Our list of phases has no other structure of this formula, so none was compared.", "The gap of an oxide of Zn, Cd, In or tetravalent Sn in r²SCAN is often half the real one.", "With spin–orbit coupling a gap in r²SCAN is usually too narrow, so it needn't be nearer the real one than the gap without."], "values": {"formation_energy_eV_per_atom": -1.827, "energy_above_hull_meV_per_atom": 12, "cohesive_energy_eV_per_atom": 3.92, "band_gap_eV": 2.48, "gap_is_direct": true, "least_direct_gap_eV": 2.48, "density_g_per_cm3": 5.25, "volume_Å3_per_atom": 23.46, "magnetic_order": "none", "formation_energy_with_spin_orbit_eV_per_atom": -1.822, "band_gap_with_spin_orbit_eV": 2.22, "least_direct_gap_with_spin_orbit_eV": 2.22, "dimensions_of_bonding": 3, "is_polar": true, "nearest_neighbours_Å": {"Zn–O": 1.89, "Sr–O": 2.48, "Zn–Te": 2.65}, "neighbours": {"Sr": "3 O at 2.48 Å, 3 Zn at 3.45 Å and 4 Te (1 at 3.56 and 3 at 3.57 Å)", "Zn": "1 O at 1.89 Å and 3 Te at 2.65 Å [ZnOTe₃ tetrahedron, angles 104 to 114°]", "O": "1 Zn at 1.89 Å and 3 Sr at 2.48 Å", "Te": "3 Zn at 2.65 Å and 4 Sr (1 at 3.56 and 3 at 3.57 Å)"}, "lowest_mixture_of_other_formulas": [{"formula": "ZnO", "space_group": "P6_3mc", "share_of_atoms": 0.5, "formation_energy_eV_per_atom": -1.636, "structure_is_from": "the Materials Project"}, {"formula": "SrTe", "space_group": "Fm-3m", "share_of_atoms": 0.5, "formation_energy_eV_per_atom": -2.041, "structure_is_from": "the Materials Project"}], "energy_above_that_mixture_meV_per_atom": 12}, "structure": {"cell": {"a": 4.185, "c": 12.374}, "sites": [["Sr", "2b", "1/3", "2/3", 0], ["Zn", "2a", 0, 0, 0.1993], ["O", "2a", 0, 0, 0.0463], ["Te", "2b", "1/3", "2/3", 0.2878]], "relaxed_in": "r²SCAN", "before_relaxation": {"source": "a calculated one, made by putting other elements into a structure from the Materials Project or the Crystallography Open Database and relaxing it with the learned potential PET-OMat", "space_group": "P6_3mc", "cell": {"a": 4.211, "c": 12.563}, "sites": [["Sr", "2b", "1/3", "2/3", 0], ["Zn", "2a", 0, 0, 0.199], ["O", "2a", 0, 0, 0.0457], ["Te", "2b", "1/3", "2/3", 0.2876]]}}, "notes_on_the_results": {"notes": ["Through its 3 O and 4 Te, Sr shares edges with 6 Sr and 6 Zn, and corners with 6 Sr and 3 Zn. Through its 1 O and 3 Te, Zn shares edges with 6 Sr, and corners with 3 Sr and 6 Zn (Zn–Te–Zn 104°).", "The formation energy is relative to fcc Sr (ferromagnetic in r²SCAN, unlike the real metal; the moments lower that metal by about 8 meV per Sr atom), hcp Zn, O₂ molecules and trigonal Te.", "The relaxed crystal is itself among the listed phases, one from OQMD.", "No moments survive from a start with parallel spins.", "The band gap is direct, at Γ."]}, "run_times": {"relaxation_and_ground_state": ["The learned potential PET-MAD, first guess at the structure, which DFT may not use (8 atoms): 17 s on 4 vCPUs (Intel Xeon).", "r²SCAN single point, 3 runs (8 atoms): from 8 s (50 k-points) to 15 s (72 k-points, spin-polarised) on 4 vCPUs (AMD EPYC), summing to 34 s.", "r²SCAN relaxation (8 atoms, 72 k-points, 4 steps): 17 s on 4 vCPUs (AMD EPYC).", "r²SCAN single point with band energies, 2 runs (8 atoms, 72 k-points): 10 s (bands at 3 k-points) and 20 s (bands at 48 k-points) on 4 vCPUs (AMD EPYC).", "r²SCAN+SOC single point with band energies (8 atoms, 50 k-points, bands at 7 k-points): 21 s on 4 vCPUs (AMD EPYC).", "r²SCAN+SOC single point with band energies (8 atoms, 50 k-points, with a search for the band edges over many further k-points): 9 s on 16 vCPUs (AMD EPYC).", "Together these used 10 vCPU-minutes."]}}